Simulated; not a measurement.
{"formula": "Ba2SrBi2", "space_group": "P4/mbm", "property": "Bader charges", "method": {"name": "r²SCAN+rVV10, with Bader's analysis of the density", "program": "our DFT code", "known_error": "In our tests on over 100 crystals, our DFT code's and VASP's mean charges of an element differed by 0.01 e in the median, and by about 0.3 e at most, in perchlorates, where our DFT code's match a calculation with all the electrons."}, "notes": ["A Bader charge is not an oxidation state: in a salt it's usually smaller, and in an alloy it also counts how the atoms share the space.", "Our own script averages the atoms' charges, and gives any maximum of the density on a bond between two like atoms of a non-metal or metalloid to those atoms.", "Electrons between the atoms, as in an electride, count as an atom's unless the density has a maximum there.", "The values leave out spin–orbit coupling."], "caution": "The crystal's structure or ground state is in some doubt; see the notes after the results.", "structure": {"cell": {"a": 9.402, "c": 4.71}, "sites": [["Ba", "4g", 0.132, 0.632, 0], ["Sr", "2b", 0, 0, 0.5], ["Bi", "4h", 0.3282, 0.8282, 0.5]], "relaxed_in": "r²SCAN+rVV10", "starting_structure": "a calculated one from the Alexandria database"}, "values": {"mean_charges_e": {"Ba": 1.19, "Sr": 1.28, "Bi": -1.83}, "mean_basin_volumes_Å3": {"Ba": 31.1, "Sr": 28.6, "Bi": 58.7}}, "ground_state": {"method": "r²SCAN+rVV10", "program": "our DFT code", "energy_above_hull_meV_per_atom": 86, "magnetic_order": "none"}, "notes_on_the_results": {"notes": ["The remaining notes are on the crystal's structure and ground state.", "Another structure of this formula, one from Alexandria in space group Cmc2_1, lies 52 meV per atom below the crystal.", "The ground state's bands, in r²SCAN+rVV10, touch or overlap only slightly, and that functional can close a real gap.", "Spin–orbit coupling takes the ground state's density of states at the Fermi level from 0.08 to 0.17 per eV per atom."]}, "run_times": {"this_property": ["Our DFT code, r²SCAN+rVV10 single point with Bader charges (10 atoms, 216 k-points): 1.8 min on 4 vCPUs (Intel Xeon)."]}}